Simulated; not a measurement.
{"property": "core-level binding energies and their shifts (XPS)", "surface": "hydroxylated α-Al₂O₃(0001), with 15.3 bridging OH per nm²", "species": "AlMeCl2 (dichloro(methyl)aluminium), adsorbed whole. Its Al is bonded to 1 O of the surface. It accepts 4 hydrogen bonds.", "structure_from": "r²SCAN+rVV10 in our DFT code relaxed it, after a search with a learned potential. It's the lowest structure found in which the adsorbate stays whole, and its reactions, which may lead lower, weren't searched for. In that functional it lies at -2.27 eV from the clean slab and the free adsorbate.", "series": ["Core levels after adsorption of the methylaluminium chlorides on hydroxylated α-Al₂O₃(0001), with 15.3 bridging OH per nm², changing the number of Cl", "Core levels after adsorption of compounds of Al on hydroxylated α-Al₂O₃(0001), with 15.3 bridging OH per nm², changing the ligands", "Core levels after adsorption of AlMeCl2 on hydroxylated crystalline oxides, changing the oxide", "Core levels after adsorption of AlMeCl2 on the metals, nitrides and oxides that meet in selective deposition, changing the surface", "Core levels after adsorption of AlMeCl2 on α-Al₂O₃(0001), changing how the surface is ended"], "slab": "The slab was cut from the bulk crystal, with 4 Al–O₃–Al layers, of which the lowest is held. Each outer Al was replaced by three H. Its back is bare and relaxed. Here its cell has 50 Al, 84 O, 24 H, C and 2 Cl in all, on 1.37 nm², which makes 0.73 of the added species per nm².", "definition": "A binding energy is the energy that takes one electron out of that atom's core shell, with the other electrons relaxed and the nuclei held, as in the main line of an X-ray photoelectron spectrum (XPS). It counts from the clean face's vacuum level, with the substrate's own lines held where they are on the clean face, as spectra are aligned in practice. A measured spectrum counts from the sample's Fermi level, and so lies several eV lower, so it's the distances between the lines here, the substrate's included, that compare with one. A shift is this line less the other, so that a positive one is a higher binding energy. Its initial-state part is the change in the depth of the shell's Kohn–Sham level without a hole, and its final-state part is the rest, which is negative where the hole is better screened. Satellites, multiplets and vibrations are left out.", "method": "Plane-wave PAW DFT in VASP 6.6.1, in r²SCAN, HSE06 and PBEsol, all on that one structure, with a cutoff of 450 eV, real-space projectors, Gaussian smearing of 0.05 eV, the Γ point, and the Coulomb kernel cut off across the vacuum. The PAW files are Al_GW, O, H, C and Cl_GW. Each energy is the difference of two self-consistent total energies, with and without the hole (ΔSCF). The hole is spherical and has no spin, and the rest of the core is frozen. The runs have no spin. The electron leaves the slab. Our own classical correction turns the thin slab, with a hole in every cell, into a thick solid with one hole. It treats the hole as a charge in a layered dielectric (after Komsa and Pasquarello, Phys. Rev. Lett. 110, 095505, 2013), whose permittivity is the slab's own answer to a field in r²SCAN. With a hole the bands' fillings are held, with few or no empty bands, so VASP's warnings of too few bands and of their order are expected. The energy is minimised until a step gains under 3 meV, or for at most 16 steps (twice, if those still gain over 30), in PBEsol from the ground state's orbitals, and then in each other functional from the last one's. That aims at the state which grows out of the ground state, though where the hole pulls an empty level down, electrons can drift into it. Charges are Bader's, from critic2, and count the hole's own. They're only a rough guide to a shift, since a hole makes its atom's basin swell, and the border between two atoms of one element moves easily. So a species' gain of Bader electrons overstates what the hole draws from the slab, most of all where its atom is bonded to the surface. A bond here is a distance within about 0.4 Å of the sum of two covalent radii.", "scale": "The calculation gives only differences, so each functional is made to match one measured line of each element, which no shift depends on: Al 2p3/2 at 72.7 eV from the Fermi level in aluminium (as given by Preobrajenski et al., 2021), with HSE06 made to match r²SCAN on AlCl3 gas instead; Cl 2p3/2 at 207.39 eV in HCl gas (as given by Beach, 1985); C 1s at 290.84 eV in CH4 gas (as given by Wang and Chong, 2025); O 1s at 539.9 eV in H2O gas (as given by Ozaki et al., 2016). ", "known_errors": "Our lab check was on OH, water and small molecules on oxides, half of them on TiO₂. r²SCAN missed 14 measured shifts between two lines of one element in one sample by 0.30 eV on average, or 11% of their mean size (HSE06 by 0.31 eV and PBEsol by 0.29 eV), and by 1.1 at most, and had the right sign in 14 of the 14 of 0.2 eV or more. It missed 4 distances between lines of unlike elements by 0.34 eV on average, or 0.16% (HSE06 by 0.26 eV and PBEsol by 0.53 eV), and by 0.5 at most. That met our own marks. It had no case like this one, with such a species on this sort of substrate, so these values' errors may be larger. The scale of Al is set in a metallic crystal, and carries over to other materials less well. On such scales r²SCAN's binding energies of gases were off from measurements by -0.1 to +0.1 eV for Sn, -1.2 to -0.3 eV for Ti, -1.1 to -0.3 eV for Cr, +0.3 to +0.4 eV for Fe and +0.2 to +0.9 eV for Co (at most 0.3%), and no other element was tested. A distance between such a line and another element's has that error too, and shifts between like compounds should be surer. On the molecules by which we chose the PAW files, r²SCAN's shifts differed on average from those of all-electron PySCF, whose whole core relaxes, by 0.15 eV for Al (6%; 6 molecules; 0.09 eV in the final-state part alone), 0.09 eV for Cl (3%; 7 molecules; 0.03 eV in the final-state part alone), 0.05 eV for C (1%; 10 molecules; 0.03 eV in the final-state part alone) and 0.03 eV for O (2%; 8 molecules; 0.05 eV in the final-state part alone). In tests on a few insulators and semiconductors, a line moved by 0.03 eV on average and 0.16 at most with the holes twice as far apart, at the same coverage (21 holes, in PBEsol); by 0.03 eV on average and 0.10 at most with a thicker slab (9 holes, in PBEsol); by 0.01 eV on average and 0.08 at most with a finer k-mesh (15 holes, in PBEsol); by 0.03 eV on average and 0.13 at most with a cutoff of 600 eV and exact projectors (9 holes, in r²SCAN). Between our thin slabs of one compound, the distance of the substrate's own lines from each other varies by up to about 0.4 eV (0.7 in SrTiO₃). No shift of a surface species from a free molecule was checked against measurements, and such a one also has the error of the face's vacuum level. The lines are for this coverage, and include the field of the species in the other cells. In three PBEsol tests outside metals, a quarter of the coverage moved a line by 0.14 to 0.37 eV, or 14 to 27% of the species' change to the vacuum level. A line also depends on its structure: bonds 0.02 Å shorter moved one molecule's Hf 4f by 0.22 eV.", "substrate": {"about": "Its own lines are of a hole on one atom near the clean slab's middle, which is only 4 Å under its outermost atoms, moved by their initial-state shifts to the mean of that element's atoms there.", "binding_energy_eV": {"Al 2p3/2": {"r²SCAN": 77.52, "HSE06": 77.42, "PBEsol": 77.28}, "O 1s": {"r²SCAN": 534.24, "HSE06": 534.16, "PBEsol": 534.34}}, "standard_deviation_of_those_atoms'_levels_in_r²SCAN_eV": {"Al": 0.13, "O": 0.04}, "electronic_permittivity_in_the_slab's_middle_in_r²SCAN": 3.2, "change_of_the_vacuum_level_from_the_clean_face's_in_r²SCAN_eV": 1.08}, "lines": [{"line": "Al 2p3/2", "atom": "Al1", "which_is": "Al in AlMeCl2, bonded to C and 2 Cl, and to O of the surface", "atoms_like_it_with_itself": 1, "bond_lengths_ang": {"C": [1.95], "Cl": [2.17, 2.19], "surface O": [1.85]}, "height_over_the_clean_face's_outermost_heavy_atom_ang": 2.1, "binding_energy_eV": {"r²SCAN": 78.69, "HSE06": 78.62, "PBEsol": 78.51}, "shifts": [{"from": "the substrate's own line", "eV": {"r²SCAN": 1.17, "HSE06": 1.2, "PBEsol": 1.23}, "initial-state_part_in_r²SCAN_eV": 1.0, "final-state_part_in_r²SCAN_eV": 0.17}, {"from": "free AlMeCl2's Al bonded to C and 2 Cl", "eV": {"r²SCAN": -2.85, "HSE06": -2.92, "PBEsol": -2.87}, "initial-state_part_in_r²SCAN_eV": -1.83, "final-state_part_in_r²SCAN_eV": -1.02}], "in_r²SCAN": {"bader_charge_without_and_with_the_hole_e": [2.37, 2.55], "species'_gain_of_bader_electrons_with_the_hole": 0.18, "correction_for_the_hole's_images_already_included_eV": 2.51}}, {"line": "Cl 2p3/2", "atom": "Cl2", "which_is": "Cl in AlMeCl2, bonded to Al", "atoms_like_it_with_itself": 2, "bond_lengths_ang": {"Al": [2.17]}, "hydrogen_bonds": ["accepted from O, 2.45 Å from the H", "accepted from O, 2.39 Å from the H"], "height_over_the_clean_face's_outermost_heavy_atom_ang": 2.8, "binding_energy_eV": {"r²SCAN": 203.42, "HSE06": 203.37, "PBEsol": 203.45}, "shifts": [{"from": "free AlMeCl2's Cl bonded to Al", "eV": {"r²SCAN": -2.48, "HSE06": -2.51, "PBEsol": -2.45}, "initial-state_part_in_r²SCAN_eV": -1.5, "final-state_part_in_r²SCAN_eV": -0.98}], "in_r²SCAN": {"bader_charge_without_and_with_the_hole_e": [-0.81, 0.01], "species'_gain_of_bader_electrons_with_the_hole": 0.11, "range_of_the_like_atoms'_initial-state_shifts_from_this_one_eV": [0.0, 0.13], "correction_for_the_hole's_images_already_included_eV": 2.55}}, {"line": "C 1s", "atom": "C3", "which_is": "C in AlMeCl2, bonded to 3 H and Al", "atoms_like_it_with_itself": 1, "bond_lengths_ang": {"H": [1.09, 1.09, 1.1], "Al": [1.95]}, "height_over_the_clean_face's_outermost_heavy_atom_ang": 2.8, "binding_energy_eV": {"r²SCAN": 287.77, "HSE06": 287.79, "PBEsol": 287.88}, "shifts": [{"from": "free AlMeCl2's C bonded to 3 H and Al", "eV": {"r²SCAN": -2.6, "HSE06": -2.63, "PBEsol": -2.59}, "initial-state_part_in_r²SCAN_eV": -1.69, "final-state_part_in_r²SCAN_eV": -0.91}], "in_r²SCAN": {"bader_charge_without_and_with_the_hole_e": [-0.71, -1.38], "species'_gain_of_bader_electrons_with_the_hole": 0.09, "correction_for_the_hole's_images_already_included_eV": 2.57}}, {"line": "O 1s", "atom": "O4", "which_is": "surface O bonded to H and Al, and to Al of the species", "atoms_like_it_with_itself": 1, "bond_lengths_ang": {"H": [0.99], "Al": [1.93], "species Al": [1.85]}, "hydrogen_bonds": ["donated to O, 2.01 Å from the H", "donated to O, 2.03 Å from the H"], "height_over_the_clean_face's_outermost_heavy_atom_ang": 0.2, "binding_energy_eV": {"r²SCAN": 536.65, "HSE06": 536.58, "PBEsol": 536.58}, "shifts": [{"from": "the substrate's own line", "eV": {"r²SCAN": 2.41, "HSE06": 2.42, "PBEsol": 2.24}, "initial-state_part_in_r²SCAN_eV": 1.95, "final-state_part_in_r²SCAN_eV": 0.46}], "in_r²SCAN": {"bader_charge_without_and_with_the_hole_e": [-1.56, -0.95], "correction_for_the_hole's_images_already_included_eV": 2.29}}], "agreement_of_the_functionals": {"shifts_whose_sign_they_agree_on": 5, "shifts_whose_sign_they_disagree_on": 0, "their_mean_span": "0.08 eV, or 4% of the shifts' mean size"}, "clean_face's_top_atoms'_binding_energies_in_r²SCAN_eV": ["O bonded to H and 2 Al, 0.0 Å deep: 535.89", "Al bonded to 6 O, 0.9 Å deep: 77.47", "Al bonded to 6 O, 1.2 Å deep: 77.80", "O bonded to 4 Al, 2.2 Å deep: 534.48"], "structure": {"about": "In Å, with z along the outward normal. The atoms with lines are numbered, and the rest of the species and the slab's nearest atoms follow.", "cell_ang": [[12.576, 0.0, 0.0], [-6.288, 10.891, 0.0], [0.0, 0.0, 21.0]], "atoms": ["Al1 0.00 0.00 0.00", "Cl2 0.58 -1.96 0.73", "C3 1.13 1.42 0.72", "O4 -0.02 -0.08 -1.85", "H 1.33 1.20 1.77", "H 0.60 2.38 0.72", "H 2.09 1.57 0.23", "Cl -2.04 0.38 0.70", "H 0.70 0.56 -2.08", "Al 0.25 -1.63 -2.98", "H 1.06 2.74 -1.23", "H -2.64 -0.26 -1.24", "Al -1.63 0.49 -3.36", "H 3.06 0.08 -1.25", "H -1.87 1.79 -1.20", "H 1.94 -2.05 -1.23", "H -0.55 -2.94 -1.21", "O 2.69 0.38 -2.09", "O -1.79 1.92 -2.15", "O 1.79 -2.09 -2.18", "O -2.72 -0.49 -2.17", "O 1.34 -0.64 -4.20", "O -0.89 -2.70 -2.08", "O -1.14 -1.11 -4.19", "O 0.88 2.58 -2.16", "O -0.39 1.59 -4.21", "O 3.41 3.04 -2.08", "Al -0.67 3.07 -2.97", "H 2.13 4.77 -1.24", "Al 2.96 -1.10 -3.30"]}, "run_times": ["the ground state of a slab in VASP, in PBEsol and then r²SCAN and then HSE06, with its answer to a field (161 atoms): 1,654 s on 16 vCPUs (AMD EPYC).", "a core hole of a slab in VASP, in PBEsol and then r²SCAN and then HSE06, 4 runs (161 atoms): 626 to 1,248 s each on 16 vCPUs (AMD EPYC, Intel Xeon)."]}